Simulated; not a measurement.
{"formula": "HfMn2Pt9", "space_group": "P4/mmm", "property": "relaxed structure and formation energy", "method": {"name": "r²SCAN", "program": "our DFT code", "known_error": "On magnetic metals in our tests, it missed measured formation enthalpies by 0.08 eV per atom and volumes by 2% on average. Its competing phases and elements may have used any of our builds. Put on one zero, their energies agreed within 0.13 meV per atom in nine of ten, but about one magnetic run in fifty ended in another state."}, "notes": ["A learned potential took the relaxation's first steps, and DFT finished it. No distortion of lower symmetry was looked for, except any that an order of spins or orbitals brings, so the crystal may be unstable against one.", "The values with spin–orbit coupling rest on a further run, with no atom moved and the spins started along c. All the others leave it out. In our tests on six compounds, our DFT code and VASP differed by 0.01 eV per atom on average in the coupling's effect on the formation energy.", "The hull is built from a list of measured and predicted phases of these elements, in the same method. Most of those were relaxed by a learned potential and then loosely by DFT, which in a few left the potential's cell as it was.", "In our tests the cohesive energies of 22 transition metals missed by 0.4 eV per atom on average, and a compound carries its elements' errors in proportion.", "The states at the Fermi level are averaged over about 0.1 eV.", "A label such as Pt1 counts that element's sites, in the structure's order.", "The formation energy is relative to hcp Hf, antiferromagnetic δ-Mn (lower in r²SCAN than its usual form) and fcc Pt.", "Our list of phases has no other structure of this formula, so none was compared.", "r²SCAN can give a metal moments that are too large, or that the real one lacks, and can choose the wrong order."], "structure": {"cell": {"a": 3.948, "c": 11.817}, "sites": [["Hf", "1a", 0, 0, 0], ["Mn", "2g", 0, 0, 0.3385], ["Pt", "1c", 0.5, 0.5, 0], ["Pt", "2e", 0, 0.5, 0.5], ["Pt", "2h", 0.5, 0.5, 0.3348], ["Pt", "4i", 0, 0.5, 0.17]], "relaxed_in": "r²SCAN", "before_relaxation": {"source": "a calculated one from the Alexandria database", "space_group": "P4/mmm", "cell": {"a": 3.973, "c": 11.877}, "sites": [["Hf", "1a", 0, 0, 0], ["Mn", "2g", 0, 0, 0.3384], ["Pt", "1c", 0.5, 0.5, 0], ["Pt", "2e", 0, 0.5, 0.5], ["Pt", "2h", 0.5, 0.5, 0.335], ["Pt", "4i", 0, 0.5, 0.1702]]}}, "values": {"formation_energy_eV_per_atom": -0.727, "energy_above_hull_meV_per_atom": 8, "cohesive_energy_eV_per_atom": 6.06, "band_gap_eV": 0.0, "states_at_fermi_level_per_eV_per_atom": 0.73, "unenhanced_sommerfeld_coefficient_mJ_per_K2_per_mol_of_atoms": 1.73, "density_g_per_cm3": 18.43, "volume_Å3_per_atom": 15.35, "magnetic_order": "ferromagnetic", "kind_of_order_is_decided_in_this_method": true, "net_moment_μB_per_formula_unit": 9.36, "formation_energy_with_spin_orbit_eV_per_atom": -0.703, "band_gap_with_spin_orbit_eV": 0.0, "states_at_fermi_level_with_spin_orbit_per_eV_per_atom": 0.74, "dimensions_of_bonding": 3, "is_polar": false, "nearest_neighbours_Å": {"Mn–Pt": 2.75, "Pt–Pt": 2.77, "Hf–Pt": 2.79}, "neighbours": {"Hf": "12 Pt (4 at 2.79 and 8 at 2.82 Å) [cuboctahedron]", "Mn": "12 Pt (4 at 2.75, 4 at 2.79 and 4 at 2.80 Å) [cuboctahedron]", "Pt1": "4 Hf at 2.79 Å and 8 Pt at 2.82 Å [cuboctahedron]", "Pt2": "4 Mn at 2.75 Å and 8 Pt (4 at 2.78 and 4 at 2.79 Å) [cuboctahedron]", "Pt3": "8 Pt (4 at 2.77 and 4 at 2.78 Å) and 4 Mn at 2.79 Å [cuboctahedron]", "Pt4": "8 Pt (2 at 2.77, 4 at 2.79 and 2 at 2.82 Å), 2 Mn at 2.80 Å and 2 Hf at 2.82 Å [cuboctahedron]"}, "shortest_distances_of_other_pairs_Å": {"Mn–Mn": 3.82, "Hf–Hf": 3.95}, "lowest_mixture_of_other_formulas": [{"formula": "HfMnPt6", "space_group": "P4/mmm", "share_of_atoms": 0.667, "formation_energy_eV_per_atom": -0.844, "structure_is_from": "Alexandria"}, {"formula": "MnPt3", "space_group": "Pm-3m", "share_of_atoms": 0.333, "formation_energy_eV_per_atom": -0.515, "structure_is_from": "the Materials Project"}], "energy_above_that_mixture_meV_per_atom": 8}, "notes_on_the_results": {"notes": ["The relaxed crystal is itself among the listed phases, one from Alexandria."]}, "run_times": {"relaxation_and_ground_state": ["The learned potential PET-OMat, first guess at the structure, which DFT may not use (12 atoms): 12 s on 4 vCPUs (AMD EPYC).", "Our DFT code, r²SCAN single point, 3 runs (12 atoms, spin-polarised): from 16 s (50 k-points) to 40 s (256 k-points, light settings) on 4 vCPUs (AMD EPYC), summing to 84 s.", "Our DFT code, r²SCAN single point, 14 runs (spin-polarised): from 13 s (24 atoms, 128 k-points, light settings) to 71 s (48 atoms, 64 k-points, light settings) on 16 vCPUs (AMD EPYC), summing to 6.6 min.", "Our DFT code, r²SCAN relaxation, 2 runs (spin-polarised, 4 steps): 14 s (12 atoms, 196 k-points) and 87 s (24 atoms, 324 k-points) on 16 vCPUs (AMD EPYC).", "Our DFT code, r²SCAN single point with band energies (12 atoms, 648 k-points, bands at 126 k-points, spin-polarised): 36 s on 16 vCPUs (AMD EPYC).", "Our DFT code, r²SCAN single point with density of states (12 atoms, 128 k-points, 1,024-point k-mesh for the density of states, spin-polarised): 19 s on 16 vCPUs (AMD EPYC).", "Our DFT code, r²SCAN+SOC single point with density of states (12 atoms, 128 k-points, 1,024-point k-mesh for the density of states): 54 s on 16 vCPUs (AMD EPYC).", "Together these used 2.8 vCPU-hours."]}}